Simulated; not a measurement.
{"material": "amorphous Zn₆₂In₁₇Ge₁₅Ga₆ oxide", "nominal_atomic_percent": {"Ga": 2.65, "Ge": 6.62, "In": 7.51, "O": 55.85, "Zn": 27.37}, "how_its_cells_were_made": "The learned potential PET-MAD-S 1.6 cooled 6 melts of about 99 atoms (starting temperature 2400 to 3000 K) at 53 to 67 K/ps, with its pressure corrected to DFT's, to 45% of their starting temperature, and then to 300 K in a few ps. VASP, in r²SCAN+rVV10 without spin, then relaxed each glass's atoms and volume at 0 K. Springs kept the hot anions from pairing. So fast a quench leaves more disorder than a real glass has, and the composition may really crystallise or unmix.", "cells": 6, "density": {"method": "The volume that VASP's r²SCAN+rVV10 gave after the learned potential's quench.", "known_error": "It was 4% from the measured density (root mean square) in 45 oxide glasses and dense films.", "g_per_cm3": 5.67}, "thermal_conductivity": {"method": "Calculated by the harmonic theory of Allen and Feldman, in r²SCAN+rVV10 without spin, by our plane-wave PAW DFT code. That relaxed each cell's atoms again at its volume, to 0.003 eV/Å, and found its force constants by perturbation theory, at 500 eV and Γ. They were interpolated to 4×4×4 wavevectors, with the long-ranged forces of the Born charges. A mode's diffusivity sums its couplings to the others by the heat flux, and we gave that sum's delta function a Gaussian's standard deviation of 0.93 to 1 meV, which is four spacings of the lower half of the modes. The modes have Bose–Einstein statistics, and the structure is frozen at every temperature. Anharmonicity, the long free paths of sound waves, any electrons' heat and a film's interfaces are left out.", "known_error": "It usually reads low, and it failed its check on films. For about 55 bulk oxide glasses at room temperature, it gave a median 0.8 of the measured value, and 0.65 to 1.1 for eight in ten. About a quarter of those were measured as diffusivities, which we multiplied by our own heat capacities. For 19 oxide and nitride films the median was 0.8 too, but that range was 0.5 to 1.6, and it predicted the changes between one laboratory's films no better than assuming none. In–Zn and In–Ga–Zn oxides read 0.45 to 0.75, and no oxide of Hf or Zr could be checked. Other temperatures are nearly unchecked, and the cold values can be much lower still, as Si₃N₄'s was at 100 K.", "numerical_tests": "In tests on three to fourteen oxide cells each, other k-points, a higher cutoff or HSE06 moved the value at 300 K by under 2%. Twice the atoms moved Al₂O₃'s by 2%, and SiO₂'s by −1 ± 8%. VASP's force constants, with our own sum, agreed within 3% in two cells.", "cautions": ["Some of these results are doubtful; see the notes after them."], "at_300_k_w_per_m_k": 0.742, "its_standard_error_over_the_cells": 0.01, "by_cell_at_300_k_w_per_m_k": {"1": 0.747, "2": 0.697, "3": 0.709, "4": 0.781, "5": 0.773, "6": 0.746}, "thermal_diffusivity_at_300_k_mm2_per_s": 0.283, "by_temperature_w_per_m_k": {"100 K": 0.451, "150 K": 0.574, "200 K": 0.653, "250 K": 0.706, "300 K": 0.742, "400 K": 0.786, "500 K": 0.809, "600 K": 0.823}, "notes_on_the_results": {"cautions": ["In cell 4, the Bragg reflections are near or over our limit for a glass, so there may be some crystalline order."]}}, "minimum_thermal_conductivity": {"method": "Cahill and Pohl's formula, for comparison, with the speeds of sound from Voigt's averages of VASP's r²SCAN+rVV10 elastic constants. For those a learned potential proposed how the ions follow a strain.", "known_error": "For about 75 oxides and nitrides, the value at 300 K was a median 1.0 times the measured one, and 0.7 to 1.6 for eight in ten. Such cells' Young's moduli average about a fifth under the measured ones, so the speeds are probably a tenth low.", "longitudinal_and_transverse_speeds_km_per_s": [4.97, 2.47], "at_300_k_w_per_m_k": 0.93, "at_high_temperature_w_per_m_k": 1.0}, "thermodynamics": {"method": "Our harmonic sums over the same r²SCAN+rVV10 modes of our DFT code, at constant volume.", "known_error": "They weren't checked against measurements. They leave out anharmonicity, expansion, the glass transition and the configurational entropy.", "heat_capacity_j_per_g_k": {"100 K": 0.217, "150 K": 0.308, "200 K": 0.376, "250 K": 0.427, "300 K": 0.463, "400 K": 0.51, "500 K": 0.536, "600 K": 0.552}, "vibrational_entropy_at_300_k_j_per_k_and_mole_of_atoms": 22.3, "zero_point_energy_mev_per_atom": 62.7}, "vibrations": {"method": "Our sums over the same harmonic r²SCAN+rVV10 modes and Allen–Feldman diffusivities of our DFT code, with the cells pooled. A participation ratio is 1 where all atoms share a mode's energy equally.", "known_error": "They weren't checked against measurements. In four cells of various glasses, VASP's wavenumbers agreed within about 5 cm⁻¹ (root mean square). So small a cell describes the lowest band poorly, and overstates a localised mode's participation ratio.", "columns": ["per cent of the modes", "their mean diffusivity in mm²/s", "per cent of the conductivity at 300 K", "their mean participation ratio at Γ", "per cent of the infrared intensity at Γ, by the Born charges of every cell"], "by_wavenumber_per_cm": {"0 to 50": [2.1, 0.721, 6.9, 0.17, 0.2], "50 to 100": [10.0, 0.441, 19.8, 0.31, 1.4], "100 to 150": [13.2, 0.377, 21.9, 0.35, 2.3], "150 to 200": [9.9, 0.338, 14.3, 0.38, 3.8], "200 to 250": [8.4, 0.275, 9.5, 0.4, 4.7], "250 to 300": [7.5, 0.186, 5.5, 0.36, 5.7], "300 to 350": [6.1, 0.162, 3.7, 0.28, 8.9], "350 to 400": [5.7, 0.186, 3.7, 0.23, 12.8], "400 to 450": [5.8, 0.199, 3.7, 0.24, 15.1], "450 to 500": [5.9, 0.2, 3.5, 0.21, 10.1], "500 to 550": [5.9, 0.19, 3.0, 0.2, 8.8], "550 to 600": [5.0, 0.156, 1.9, 0.16, 5.9], "600 to 650": [4.1, 0.11, 1.0, 0.11, 3.8], "650 to 700": [3.3, 0.086, 0.6, 0.08, 5.2], "700 to 750": [2.8, 0.094, 0.5, 0.08, 5.0], "750 to 800": [2.8, 0.08, 0.4, 0.06, 4.5], "800 to 850": [1.4, 0.037, 0.1, 0.04, 1.8], "850 to 900": [0.1, 0.011, 0.0, 0.02, 0.1]}}, "dielectric_response": {"method": "Perturbation theory in r²SCAN+rVV10 by our DFT code, on a shifted 2×2×2 mesh, with the ions' part from the harmonic modes at Γ. One soft mode can dominate that part in a cell, so these are medians over every cell.", "known_error": "These weren't themselves checked against measurements. In 356 oxide cells both constants were a median 2% above those of a method in VASP, whose static constant erred by about 25% against measured oxides. That one was 1.6 to 1.8 times too high for five of nine films with much La or Zr, and only 0.4 to 0.6 of the four highest measured constants, those of Nb₂O₅, SrTa₂O₆, LaLuO₃ and a bismuth borate.", "electronic_dielectric_constant": 4.03, "static_dielectric_constant": 13.0, "mean_born_charges_e": {"Ga": 2.86, "Ge": 3.33, "In": 3.2, "O": -2.02, "Zn": 2.13}}, "run_times": ["r²SCAN+rVV10 relaxation, perturbation theory with a field and Allen–Feldman sums in our DFT code, 6 runs (97 to 102 atoms): 539 to 748 s each on 16 vCPUs (AMD EPYC)."]}